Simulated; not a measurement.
{"formula": "CaMo2B6", "space_group": "Immm", "property": "orbital make-up of the electronic states", "method": {"name": "r²SCAN, with Löwdin's projections of the states", "program": "our DFT code", "known_error": "In our tests on 61 crystals, our DFT code and VASP agreed within 0.05 eV on a centre and 1 point on a share nine times in ten, but another choice of orbitals often changes a share by 10 to 60% of itself, and typically moves a centre by 0.1 eV, or by 0.3 for an early metal's d and 0.7 for a metal's p."}, "notes": ["Our DFT code projects the states on free atoms' orbitals, made orthogonal by Löwdin's method, and our own script averages over energy, so counts and shares are approximate.", "A shell's centre is the mean energy of the middle 80% of its filled states, over all its element's atoms, and its marks are the means around their 10% and 90% points. Its count includes its share of the bonds, so a formally empty shell has one too.", "Energies are from the Fermi level, and states are counted down to −17 eV. A shell may have gaps between its marks, so its centre is a mean and needn't be a level. Weight in a distant band can pull a mark far out, and the centre too.", "Densities of states are of both spins, and are converged to about 5%, except beside narrow peaks and in dips. Those at the Fermi level are averaged over about 0.1 eV, so beside a steep edge they take in its tail.", "The rest of the states lies in shells that aren't named, such as most elements' outer s, or in no orbital, as between the atoms. Most metals' empty p shells aren't projected on, so their neighbours' counts and shares take in part of that weight.", "The empty d shell of Ca is projected on for the shares, and not for the counts.", "The d shell of Ca is wide enough to take in part of the neighbours' states, so its weight at the Fermi level can be too high."], "structure": {"cell": {"a": 3.117, "b": 7.079, "c": 8.476}, "sites": [["Ca", "2a", 0, 0, 0], ["Mo", "4j", 0.5, 0, 0.3416], ["B", "4h", 0, 0.1575, 0.5], ["B", "8l", 0, 0.2382, 0.3052]], "relaxed_in": "r²SCAN", "starting_structure": "a calculated one from the Alexandria database"}, "values": {"filled_shells": {"Mo 4d": {"electrons_per_atom": 5.1, "centre_eV": -3.74, "lower_mark_eV": -8.5, "upper_mark_eV": -0.8}, "B 2p": {"electrons_per_atom": 2.5, "centre_eV": -4.67, "lower_mark_eV": -9.3, "upper_mark_eV": -1.5}}, "states_at_the_fermi_level_per_eV_per_atom": 0.33, "mean_states_per_eV_per_atom_in_ranges_from_the_fermi_level": {"−1.5 to 0 eV": 0.25, "−0.3 to 0 eV": 0.35, "0 to 0.3 eV": 0.33, "0 to 1.5 eV": 0.28}, "shares_at_the_fermi_level_percent": {"Mo 4d": 51, "B 2p": 37, "Ca 3d": 5, "the rest": 6}, "states_at_the_fermi_level_per_eV_per_atom_of_its_element": {"Ca 3d": 0.15, "Mo 4d": 0.77, "B 2p": 0.19}}, "ground_state": {"method": "r²SCAN", "program": "our DFT code", "energy_above_hull_meV_per_atom": 77, "magnetic_order": "none"}, "notes_on_the_results": {"notes": ["Within 1.5 eV of the Fermi level the density of states, per eV and atom and averaged over about 0.1 eV, is highest (0.35) at +1.10 eV. Within 1.5 eV of the Fermi level it is lowest (0.17) at −1.30 eV."]}, "run_times": {"this_property": ["Our DFT code, r²SCAN single point with density of states, 2 runs (9 atoms, 12×12×12 k-mesh, 23×23×23 k-mesh for the density of states): 32 to 34 s each on 16 vCPUs (AMD EPYC).", "Of these, the runs added for the analysis of the shells (methods run: r²SCAN) used 8.5 vCPU-minutes.", "Of these, the runs added for the analysis of the Fermi level (methods run: r²SCAN) used 9.1 vCPU-minutes.", "A calculation may also rest on runs that weren't added for it."]}}